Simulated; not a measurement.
{"formula": "TiO2", "space_group": "P4_2/mnm", "property": "Seebeck coefficient against doping and temperature", "of": {"carriers": "electrons"}, "method": {"name": "Boltzmann equation at a constant relaxation time, on HSE06's bands with spin–orbit coupling, as our own script fitted them to its levels and r²SCAN's", "program": "The DFT code and BoltzTraP2 26.3.1", "known_error": "In our only tests with gaps over 1 eV in r²SCAN, on three oxides and TiCoSb, whose gaps reach 2.2 eV, it fell short of all 14 measured coefficients, typically by a third."}, "notes": ["BoltzTraP2 interpolated the bands from 423 k-points that symmetry leaves distinct, and misses further points near the edges by about 1 meV.", "Each mass is that of one parabolic band with as many electrons and the same conductivity or Seebeck coefficient.", "The values without an axis are for grains of all orientations side by side.", "While one sign of carrier conducts, the coefficient depends on how the relaxation time changes with energy, and not on its length. The second set of values has scattering in proportion to the density of states, which in doped crystals missed measurements by more, nearly always falling short, and sometimes had the wrong sign.", "Doping only moves the Fermi level in the static crystal's bands, which is crude at 10²¹ per cm³. Phonon drag and polarons are left out, and whether the crystal can be so doped or so heated isn't calculated.", "The remaining notes are on the crystal's structure and ground state.", "A real form can lie above another if it is made at high pressure or temperature. DFT can also misrank two forms, as r²SCAN puts rutile above anatase, and hcp Co above bcc.", "The gap in r²SCAN is typically 20 to 30% too narrow, by our tests."], "caution": "Some of these results are doubtful; see the notes after them.", "structure": {"cell": {"a": 4.597, "c": 2.953}, "sites": [["Ti", "2a", 0, 0, 0], ["O", "4f", 0.3046, 0.3046, 0]], "relaxed_in": "r²SCAN", "starting_structure": "a measured one from the Crystallography Open Database"}, "values": {"net_doping_per_cm3": [1e+18, 1e+19, 1e+20, 1e+21], "seebeck_coefficient_microvolt_per_K": {"300 K": [-710, -512, -319, -147], "600 K": [-810, -611, -414, -223], "900 K": [-857, -659, -461, -265]}, "seebeck_coefficient_with_scattering_by_density_of_states_microvolt_per_K": {"300 K": [-564, -369, -196, -92], "600 K": [-723, -526, -332, -164], "900 K": [-797, -599, -402, -217]}, "seebeck_coefficient_by_axis_microvolt_per_K": {"a": {"300 K": [-716, -518, -324, -149], "600 K": [-812, -613, -416, -224], "900 K": [-858, -659, -461, -265]}, "c": {"300 K": [-700, -503, -311, -143], "600 K": [-806, -608, -411, -222], "900 K": [-856, -658, -460, -265]}}, "conductivity_over_relaxation_time_1e18_per_ohm_m_s": {"300 K": [0.028, 0.28, 2.8, 26], "600 K": [0.025, 0.25, 2.5, 24], "900 K": [0.022, 0.22, 2.2, 22]}, "conductivity_over_relaxation_time_by_axis_1e18_per_ohm_m_s": {"a": {"300 K": [0.026, 0.26, 2.5, 25], "600 K": [0.023, 0.23, 2.3, 23], "900 K": [0.021, 0.21, 2.1, 21]}, "c": {"300 K": [0.033, 0.33, 3.2, 29], "600 K": [0.028, 0.28, 2.7, 26], "900 K": [0.025, 0.25, 2.5, 24]}}, "fermi_level_above_the_conduction_band_bottom_eV": {"300 K": [-0.12, -0.06, 0.0, 0.08], "600 K": [-0.33, -0.21, -0.09, 0.04], "900 K": [-0.56, -0.39, -0.21, -0.02]}, "conductivity_mass_in_electron_masses": {"300 K": [1.0, 1.0, 1.0, 1.1], "600 K": [1.1, 1.1, 1.1, 1.2], "900 K": [1.3, 1.3, 1.3, 1.3]}, "seebeck_mass_in_electron_masses": {"300 K": [5.3, 5.4, 5.5, 5.9], "600 K": [5.8, 5.8, 5.8, 5.8], "900 K": [5.6, 5.6, 5.6, 5.5]}, "highest_power_factor_over_relaxation_time_1e10_W_per_m_K2_s": {"300 K": 57, "600 K": 120, "900 K": 150}, "doping_at_that_power_factor_per_cm3": {"300 K": 1e+21, "600 K": 1e+21, "900 K": 1e+21}, "seebeck_coefficient_at_that_power_factor_microvolt_per_K": {"300 K": -147, "600 K": -223, "900 K": -265}, "gap_of_these_bands_eV": 3.38}, "ground_state": {"method": "r²SCAN", "program": "dft", "energy_above_hull_meV_per_atom": 14, "magnetic_order": "none"}, "notes_on_the_results": {"notes": ["The bands are r²SCAN's, corrected by a fit to HSE06's own levels at 69 k-points. Near the edges the fit misses a point that is left out of it by about 2 meV, on average.", "The bands have a gap of 3.38 eV, against a gap of 2.22 eV in r²SCAN with spin–orbit coupling.", "Within 0.3 eV of their bottom, the conduction bands have minima at Γ (one valley), at M (one valley, shared by 2 bands, 0.02 eV higher) and at R (2 valleys, shared by 2 bands, 0.03 eV higher). Valleys with a barrier of under 15 meV between them count as one.", "The highest power factor is sought among the dopings of 10¹⁷ to 10²¹ per cm³ that give the coefficient the carriers' own sign, and leave the Fermi level within 0.5 eV of the gap. At 300, 600 and 900 K it is still rising at one of those limits.", "The remaining notes are on the crystal's structure and ground state.", "The crystal lies 14 meV per atom above another structure of this formula, a measured one (COD 7206075) in space group I4_1/amd."]}, "run_times": {"this_property": ["r²SCAN+SOC single point with band energies, 3 runs (6 atoms, 144 k-points): from 14 s (bands at 21 k-points) to 26 s (bands at 74 k-points) on 4 vCPUs, summing to 56 s.", "r²SCAN+SOC single point with band energies, 2 runs (6 atoms, 144 k-points): 15 s (bands at 150 k-points) and 22 s (bands at 211 k-points) on 16 vCPUs (AMD EPYC).", "Gaussian-process model of a hybrid's correction to the bands, 3 runs: 2 s each on 4 vCPUs (AMD EPYC), summing to 6 s.", "HSE06+SOC single point with band energies, 2 runs (6 atoms, 108 k-points, light settings): 4.3 min (bands at 20 k-points) and 5.0 min (bands at 28 k-points) on 16 vCPUs (AMD EPYC).", "BoltzTraP2, band interpolation and Boltzmann transport (6 atoms, 9 bands, 423 irreducible k-points): 8 s on 4 vCPUs (AMD EPYC).", "BoltzTraP2, band interpolation and search for valleys (6 atoms, 9 bands, 423 irreducible k-points): 5 s on 4 vCPUs (AMD EPYC).", "Together these used 2.7 vCPU-hours."]}}